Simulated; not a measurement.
{"formula": "YCoGa3", "space_group": "Pm-3m", "property": "relaxed structure and formation energy", "method": {"name": "r²SCAN", "program": "dft", "known_error": "On magnetic metals in our tests, it missed measured formation enthalpies by 0.08 eV per atom and volumes by 2% on average. Its competing phases and elements may have used any of our builds. Put on one zero, their energies agreed within 0.13 meV per atom in nine of ten, but about one magnetic run in fifty ended in another state."}, "notes": ["A learned potential took the relaxation's first steps, and DFT finished it. No distortion of lower symmetry was looked for, except any that an order of spins or orbitals brings, so the crystal may be unstable against one.", "The hull is built from a list of measured and predicted phases of these elements, in the same method. Most of those were relaxed by a learned potential and then loosely by DFT, which in a few left the potential's cell as it was.", "In our tests the cohesive energies of 22 transition metals missed by 0.4 eV per atom on average, and a compound carries its elements' errors in proportion.", "The states at the Fermi level are averaged over about 0.1 eV.", "A label such as Ga1 counts that element's sites, in the structure's order.", "The formation energy is relative to hcp Y (ferromagnetic in r²SCAN, unlike the real metal; the moments lower that metal by about 40 meV per Y atom), ferromagnetic fcc Co (lower in r²SCAN than its usual form) and α-Ga.", "r²SCAN puts the magnetic metals Cr, Fe and Co too low in energy beside many of their compounds, so one that has been made can seem unstable, most of all where that element is among its competing phases. In our tests, the formation energies of CoSb, Co₂P, Zr₂Co, HfCo₂, FeGe, FeSi and Cr₃Si lay about 0.1 to 0.2 eV per atom above measured ones, but those of Pt's alloys with Cr or Fe (CrPt₃, FePt, FePt₃ and Fe₃Pt) lay about as far below.", "A non-collinear magnetic order, of which none was calculated, may be lower.", "r²SCAN can give a metal moments that are too large, or that the real one lacks, and can choose the wrong order."], "caution": "Some of these results are doubtful; see the notes after them.", "structure": {"cell": {"a": 6.296}, "sites": [["Y", "3c", 0, 0.5, 0.5], ["Co", "3d", 0.5, 0, 0], ["Ga", "1b", 0.5, 0.5, 0.5], ["Ga", "8g", 0.2076, 0.2076, 0.2076]], "relaxed_in": "r²SCAN", "before_relaxation": {"source": "a calculated one, made by putting other elements into a structure from the Materials Project or the Crystallography Open Database and relaxing it with the learned potential PET-OMat", "space_group": "Pm-3m", "cell": {"a": 6.323}, "sites": [["Y", "3c", 0, 0.5, 0.5], ["Co", "3d", 0.5, 0, 0], ["Ga", "1b", 0.5, 0.5, 0.5], ["Ga", "8g", 0.2083, 0.2083, 0.2083]]}}, "values": {"formation_energy_eV_per_atom": -0.471, "energy_above_hull_meV_per_atom": 70, "cohesive_energy_eV_per_atom": 3.94, "band_gap_eV": 0.0, "states_at_fermi_level_per_eV_per_atom": 0.34, "unenhanced_sommerfeld_coefficient_mJ_per_K2_per_mol_of_atoms": 0.79, "density_g_per_cm3": 7.13, "volume_Å3_per_atom": 16.63, "magnetic_order": "ferrimagnetic", "kind_of_order_is_decided_in_this_method": true, "net_moment_μB_per_formula_unit": 0.33, "dimensions_of_bonding": 3, "is_polar": false, "nearest_neighbours_Å": {"Co–Ga": 2.61, "Y–Ga": 2.91}, "neighbours": {"Y": "10 Ga (8 at 2.91 and 2 at 3.15 Å) and 4 Co at 3.15 Å", "Co": "8 Ga at 2.61 Å and 4 Y at 3.15 Å [cuboctahedron]", "Ga1": "6 Y at 3.15 Å and 8 Ga at 3.19 Å", "Ga2": "3 Co at 2.61 Å, 4 Ga (3 at 2.61 and 1 at 3.19 Å) and 3 Y at 2.91 Å"}, "lowest_mixture_of_other_formulas": [{"formula": "YGa2", "space_group": "P6/mmm", "share_of_atoms": 0.4, "formation_energy_eV_per_atom": -0.773, "structure_is_from": "the Materials Project"}, {"formula": "Y2Co3Ga9", "space_group": "Cmcm", "share_of_atoms": 0.311, "formation_energy_eV_per_atom": -0.457, "structure_is_from": "the Materials Project"}, {"formula": "YCo6Ga6", "space_group": "Immm", "share_of_atoms": 0.289, "formation_energy_eV_per_atom": -0.31, "structure_is_from": "the Materials Project"}], "energy_above_that_mixture_meV_per_atom": 70}, "notes_on_the_results": {"notes": ["Another structure of this formula, one from Alexandria in space group Pnma, lies 35 meV per atom below the crystal. That structure has a formation energy of −0.506 eV per atom and 17.1 Å³ per atom, and is listed with 20 atoms in its primitive cell. On its own mesh of k-points, that structure's gap is zero in r²SCAN.", "In its magnetic order, a distortion strains the crystal by up to 0.4%, which is averaged out in the structure that is given."]}, "run_times": {"relaxation_and_ground_state": ["The learned potential PET-OMat, first guess at the structure, which DFT may not use (15 atoms): 6 s on 4 vCPUs (AMD EPYC).", "r²SCAN single point, 5 runs (15 atoms): from 12 s (128 k-points, light settings) to 46 s (128 k-points, spin-polarised, light settings) on 4 vCPUs (Intel Xeon), summing to 2.2 min.", "r²SCAN single point, 4 runs (spin-polarised): from 29 s (15 atoms, 500 k-points) to 83 s (30 atoms, 4×4×4 k-mesh, light settings) on 16 vCPUs (Intel Xeon), summing to 3.1 min.", "r²SCAN relaxation, 2 runs (15 atoms, 256 k-points, spin-polarised, 4 steps): 20 to 29 s each on 16 vCPUs (Intel Xeon).", "r²SCAN single point with band energies (15 atoms, 360 k-points, bands at 100 k-points, spin-polarised): 36 s on 16 vCPUs (Intel Xeon).", "Together these used 82 vCPU-minutes."]}}